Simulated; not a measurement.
{"property": "core-level binding energies and their shifts (XPS)", "surface": "hydroxylated α-Al₂O₃(0001), with 15.3 bridging OH per nm²", "species": "ZrCp(NMe2)3 ((cyclopentadienyl)tris(dimethylamido)zirconium), adsorbed whole. No atom of it is within bonding distance of the surface. It accepts 2 hydrogen bonds.", "structure_from": "r²SCAN+rVV10 in our DFT code relaxed it, after a search with a learned potential. It's the lowest structure found in which the adsorbate stays whole, and its reactions, which may lead lower, weren't searched for. In that functional it lies at -1.13 eV from the clean slab and the free adsorbate.", "series": ["Core levels after adsorption of compounds of Zr on hydroxylated α-Al₂O₃(0001), with 15.3 bridging OH per nm², changing the ligands", "Core levels after adsorption of ZrCp(NMe2)3 on hydroxylated crystalline oxides, changing the oxide", "Core levels after adsorption of ZrCp(NMe2)3 on the metals, nitrides and oxides that meet in selective deposition, changing the surface", "Core levels after adsorption of ZrCp(NMe2)3 on α-Al₂O₃(0001), changing how the surface is ended"], "slab": "The slab was cut from the bulk crystal, with 4 Al–O₃–Al layers, of which the lowest is held. Each outer Al was replaced by three H. Its back is bare and relaxed. Here its cell has 49 Al, 84 O, 44 H, Zr, 11 C and 3 N in all, on 1.37 nm², which makes 0.73 of the added species per nm².", "definition": "A binding energy is the energy that takes one electron out of that atom's core shell, with the other electrons relaxed and the nuclei held, as in the main line of an X-ray photoelectron spectrum (XPS). It counts from the clean face's vacuum level, with the substrate's own lines held where they are on the clean face, as spectra are aligned in practice. A measured spectrum counts from the sample's Fermi level, and so lies several eV lower, so it's the distances between the lines here, the substrate's included, that compare with one. A shift is this line less the other, so that a positive one is a higher binding energy. Its initial-state part is the change in the depth of the shell's Kohn–Sham level without a hole, and its final-state part is the rest, which is negative where the hole is better screened. Satellites, multiplets and vibrations are left out.", "method": "Plane-wave PAW DFT in VASP 6.6.1, in r²SCAN, HSE06 and PBEsol, all on that one structure, with a cutoff of 450 eV, real-space projectors, Gaussian smearing of 0.05 eV, the Γ point, and the Coulomb kernel cut off across the vacuum. The PAW files are Al_GW, O, H, Zr_sv, C and N_GW. Each energy is the difference of two self-consistent total energies, with and without the hole (ΔSCF). The hole is spherical and has no spin, and the rest of the core is frozen. The runs have no spin. The electron leaves the slab. Our own classical correction turns the thin slab, with a hole in every cell, into a thick solid with one hole. It treats the hole as a charge in a layered dielectric (after Komsa and Pasquarello, Phys. Rev. Lett. 110, 095505, 2013), whose permittivity is the slab's own answer to a field in r²SCAN. With a hole the bands' fillings are held, with few or no empty bands, so VASP's warnings of too few bands and of their order are expected. The energy is minimised until a step gains under 3 meV, or for at most 16 steps (twice, if those still gain over 30), in PBEsol from the ground state's orbitals, and then in each other functional from the last one's. That aims at the state which grows out of the ground state, though where the hole pulls an empty level down, electrons can drift into it. Charges are Bader's, from critic2, and count the hole's own. They're only a rough guide to a shift, since a hole makes its atom's basin swell, and the border between two atoms of one element moves easily. So a species' gain of Bader electrons overstates what the hole draws from the slab, most of all where its atom is bonded to the surface. A bond here is a distance within about 0.4 Å of the sum of two covalent radii.", "scale": "The calculation gives only differences, so each functional is made to match one measured line of each element, which no shift depends on: Zr 3d5/2 at 178.8 eV from the Fermi level in zirconium (as given by the X-Ray Data Booklet), with HSE06 made to match r²SCAN on ZrCl4 gas instead; N 1s at 405.52 eV in NH3 gas (as given by Jana and Herbert, 2023); C 1s at 290.84 eV in CH4 gas (as given by Wang and Chong, 2025); Al 2p3/2 at 72.7 eV from the Fermi level in aluminium (as given by Preobrajenski et al., 2021), with HSE06 made to match r²SCAN on AlCl3 gas instead; O 1s at 539.9 eV in H2O gas (as given by Ozaki et al., 2016). ", "known_errors": "Our lab check was on OH, water and small molecules on oxides, half of them on TiO₂. r²SCAN missed 14 measured shifts between two lines of one element in one sample by 0.30 eV on average, or 11% of their mean size (HSE06 by 0.31 eV and PBEsol by 0.29 eV), and by 1.1 at most, and had the right sign in 14 of the 14 of 0.2 eV or more. It missed 4 distances between lines of unlike elements by 0.34 eV on average, or 0.16% (HSE06 by 0.26 eV and PBEsol by 0.53 eV), and by 0.5 at most. That met our own marks. It had no case like this one, with such a species on this sort of substrate, so these values' errors may be larger. A transition metal's own line in a compound is less sure: r²SCAN missed 6 measured shifts of Ti, Cr, Fe and Co between gases by 0.45 eV on average, or 18% (HSE06 by 0.30 eV). The scale of Zr and Al is set in a metallic crystal, and carries over to other materials less well. On such scales r²SCAN's binding energies of gases were off from measurements by -0.1 to +0.1 eV for Sn, -1.2 to -0.3 eV for Ti, -1.1 to -0.3 eV for Cr, +0.3 to +0.4 eV for Fe and +0.2 to +0.9 eV for Co (at most 0.3%), and no other element was tested. A distance between such a line and another element's has that error too, and shifts between like compounds should be surer. On the molecules by which we chose the PAW files, r²SCAN's shifts differed on average from those of all-electron PySCF, whose whole core relaxes, by 0.05 eV for Zr (2%; 4 molecules; 0.05 eV in the final-state part alone), 0.04 eV for N (1%; 8 molecules; 0.02 eV in the final-state part alone), 0.05 eV for C (1%; 10 molecules; 0.03 eV in the final-state part alone), 0.15 eV for Al (6%; 6 molecules; 0.09 eV in the final-state part alone) and 0.03 eV for O (2%; 8 molecules; 0.05 eV in the final-state part alone). In tests on a few insulators and semiconductors, a line moved by 0.03 eV on average and 0.16 at most with the holes twice as far apart, at the same coverage (21 holes, in PBEsol); by 0.03 eV on average and 0.10 at most with a thicker slab (9 holes, in PBEsol); by 0.01 eV on average and 0.08 at most with a finer k-mesh (15 holes, in PBEsol); by 0.03 eV on average and 0.13 at most with a cutoff of 600 eV and exact projectors (9 holes, in r²SCAN). Between our thin slabs of one compound, the distance of the substrate's own lines from each other varies by up to about 0.4 eV (0.7 in SrTiO₃). No shift of a surface species from a free molecule was checked against measurements, and such a one also has the error of the face's vacuum level. The lines are for this coverage, and include the field of the species in the other cells. In three PBEsol tests outside metals, a quarter of the coverage moved a line by 0.14 to 0.37 eV, or 14 to 27% of the species' change to the vacuum level. A line also depends on its structure: bonds 0.02 Å shorter moved one molecule's Hf 4f by 0.22 eV.", "substrate": {"about": "Its own lines are of a hole on one atom near the clean slab's middle, which is only 4 Å under its outermost atoms, moved by their initial-state shifts to the mean of that element's atoms there.", "binding_energy_eV": {"Al 2p3/2": {"r²SCAN": 77.52, "HSE06": 77.42, "PBEsol": 77.28}, "O 1s": {"r²SCAN": 534.24, "HSE06": 534.16, "PBEsol": 534.34}}, "standard_deviation_of_those_atoms'_levels_in_r²SCAN_eV": {"Al": 0.13, "O": 0.04}, "electronic_permittivity_in_the_slab's_middle_in_r²SCAN": 3.2, "change_of_the_vacuum_level_from_the_clean_face's_in_r²SCAN_eV": 0.25}, "lines": [{"line": "Zr 3d5/2", "atom": "Zr1", "which_is": "Zr in ZrCp(NMe2)3 (which has no bond to the surface), bonded to 3 N and 5 C", "atoms_like_it_with_itself": 1, "bond_lengths_ang": {"N": [2.07, 2.08, 2.11], "C": [2.52, 2.53, 2.53, 2.55, 2.56]}, "height_over_the_clean_face's_outermost_heavy_atom_ang": 3.8, "binding_energy_eV": {"r²SCAN": 184.6, "HSE06": 184.53, "PBEsol": 184.32}, "shifts": [{"from": "free ZrCp(NMe2)3's Zr bonded to 3 N and 5 C", "eV": {"r²SCAN": -0.86, "HSE06": -0.87, "PBEsol": -0.87}, "initial-state_part_in_r²SCAN_eV": -0.17, "final-state_part_in_r²SCAN_eV": -0.69}], "in_r²SCAN": {"bader_charge_without_and_with_the_hole_e": [2.28, 2.15], "species'_gain_of_bader_electrons_with_the_hole": 0.07, "correction_for_the_hole's_images_already_included_eV": 2.76}}, {"line": "N 1s", "atom": "N2", "which_is": "N in ZrCp(NMe2)3 (which has no bond to the surface), bonded to 2 C and Zr", "atoms_like_it_with_itself": 3, "bond_lengths_ang": {"C": [1.45, 1.46], "Zr": [2.08]}, "hydrogen_bonds": ["accepted from O, 2.27 Å from the H"], "height_over_the_clean_face's_outermost_heavy_atom_ang": 3.1, "binding_energy_eV": {"r²SCAN": 401.83, "HSE06": 401.83, "PBEsol": 402.01}, "shifts": [{"from": "free ZrCp(NMe2)3's N bonded to 2 C and Zr (the mean of 3 such atoms, at 402.79 eV in r²SCAN, which lie from 402.59 to 402.92)", "eV": {"r²SCAN": -0.96, "HSE06": -0.98, "PBEsol": -0.98}, "initial-state_part_in_r²SCAN_eV": -0.14, "final-state_part_in_r²SCAN_eV": -0.82}], "in_r²SCAN": {"bader_charge_without_and_with_the_hole_e": [-1.3, -1.21], "species'_gain_of_bader_electrons_with_the_hole": 0.07, "range_of_the_like_atoms'_initial-state_shifts_from_this_one_eV": [-0.19, 0.02], "correction_for_the_hole's_images_already_included_eV": 2.71}}, {"line": "C 1s", "atom": "C3", "which_is": "C in ZrCp(NMe2)3 (which has no bond to the surface), bonded to 3 H and N", "atoms_like_it_with_itself": 6, "bond_lengths_ang": {"H": [1.09, 1.1, 1.1], "N": [1.46]}, "height_over_the_clean_face's_outermost_heavy_atom_ang": 3.0, "binding_energy_eV": {"r²SCAN": 289.59, "HSE06": 289.58, "PBEsol": 289.55}, "shifts": [{"from": "free ZrCp(NMe2)3's C bonded to 3 H and N", "eV": {"r²SCAN": -1.22, "HSE06": -1.23, "PBEsol": -1.25}, "initial-state_part_in_r²SCAN_eV": -0.33, "final-state_part_in_r²SCAN_eV": -0.89}], "in_r²SCAN": {"bader_charge_without_and_with_the_hole_e": [0.37, -0.76], "species'_gain_of_bader_electrons_with_the_hole": 0.07, "range_of_the_like_atoms'_initial-state_shifts_from_this_one_eV": [-0.23, 0.15], "correction_for_the_hole's_images_already_included_eV": 2.68}}, {"line": "C 1s", "atom": "C4", "which_is": "C in ZrCp(NMe2)3 (which has no bond to the surface), bonded to H, 2 C and Zr", "atoms_like_it_with_itself": 5, "bond_lengths_ang": {"H": [1.08], "C": [1.41, 1.42], "Zr": [2.53]}, "height_over_the_clean_face's_outermost_heavy_atom_ang": 4.3, "binding_energy_eV": {"r²SCAN": 288.86, "HSE06": 288.96, "PBEsol": 288.9}, "shifts": [{"from": "free ZrCp(NMe2)3's C bonded to H, 2 C and Zr", "eV": {"r²SCAN": -0.97, "HSE06": -0.98, "PBEsol": -0.99}, "initial-state_part_in_r²SCAN_eV": -0.28, "final-state_part_in_r²SCAN_eV": -0.69}], "in_r²SCAN": {"bader_charge_without_and_with_the_hole_e": [-0.22, -1.28], "species'_gain_of_bader_electrons_with_the_hole": 0.06, "range_of_the_like_atoms'_initial-state_shifts_from_this_one_eV": [-0.19, 0.07], "correction_for_the_hole's_images_already_included_eV": 2.76}}], "agreement_of_the_functionals": {"shifts_whose_sign_they_agree_on": 4, "shifts_whose_sign_they_disagree_on": 0, "their_mean_span": "0.02 eV, or 2% of the shifts' mean size"}, "structure": {"about": "In Å, with z along the outward normal. The atoms with lines are numbered, and the rest of the species and the slab's nearest atoms follow.", "cell_ang": [[12.576, 0.0, 0.0], [-6.288, 10.891, 0.0], [0.0, 0.0, 24.0]], "atoms": ["Zr1 0.00 0.00 0.00", "N2 -1.28 -1.47 -0.72", "C3 2.66 -1.17 -0.87", "C4 -2.02 1.47 0.45", "C -1.62 1.77 -0.87", "C -0.35 2.39 -0.81", "C 0.04 2.47 0.55", "C -0.99 1.90 1.33", "H -2.93 0.97 0.74", "H -2.17 1.54 -1.78", "H 0.23 2.69 -1.67", "H 0.96 2.88 0.92", "H -0.99 1.80 2.40", "C -0.76 -2.83 -0.59", "C -2.71 -1.52 -0.96", "H -1.35 -3.41 0.13", "H -0.76 -3.36 -1.55", "H 0.27 -2.83 -0.21", "H -3.25 -1.88 -0.06", "H -2.96 -2.21 -1.77", "H -3.10 -0.54 -1.22", "C 1.62 -0.42 2.60", "N 0.48 -0.85 1.82", "C -0.50 -1.52 2.65", "H 1.33 0.28 3.41", "H 2.13 -1.27 3.08", "H 2.35 0.09 1.96", "H -0.08 -2.42 3.12", "H -0.86 -0.87 3.47", "H -1.37 -1.82 2.06", "N 1.94 0.10 -0.81", "C 2.90 1.19 -0.76", "H 3.20 -1.38 0.07", "H 3.38 -1.15 -1.69", "H 1.97 -2.00 -1.06", "H 3.47 1.20 0.19", "H 3.65 1.08 -1.56", "H 2.41 2.16 -0.86", "H 2.48 1.75 -3.02", "H -2.09 3.33 -3.03", "H 3.48 -2.91 -3.05", "H 1.41 -0.16 -2.97", "H 0.10 2.25 -3.87", "H -1.19 -1.24 -2.98", "H -3.44 -1.14 -3.76", "O -3.19 1.26 -3.84", "H 0.49 4.58 -3.01", "H -2.77 0.40 -3.73", "O -2.30 -3.39 -3.85", "H -1.87 -4.22 -3.60", "O 3.84 0.02 -3.86", "H 4.59 0.64 -3.85", "O -4.28 -1.59 -3.84", "O 0.23 -3.04 -3.87", "O -0.64 1.62 -3.89", "O 3.10 -2.62 -3.88", "H 5.07 2.87 -3.00", "O 0.37 4.25 -3.90", "O -1.46 -0.97 -3.87", "O 2.19 2.02 -3.89", "H -6.62 -1.73 -3.01", "H 0.97 -2.41 -3.83"]}, "run_times": ["the ground state of a slab in VASP, in PBEsol and then r²SCAN and then HSE06, with its answer to a field (192 atoms): 2,223 s on 16 vCPUs (Intel Xeon).", "a core hole of a slab in VASP, in PBEsol and then r²SCAN and then HSE06, 4 runs (192 atoms): 1,307 to 1,656 s each on 16 vCPUs (AMD EPYC, Intel Xeon)."]}